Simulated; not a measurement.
{"formula": "Ba7AsS5", "space_group": "Cmcm", "property": "orbital make-up of the electronic states", "method": {"name": "r²SCAN+rVV10, with Löwdin's projections of the states", "program": "our DFT code", "known_error": "In our tests on 61 crystals, our DFT code and VASP agreed within 0.05 eV on a centre and 1 point on a share nine times in ten, but another choice of orbitals often changes a share by 10 to 60% of itself, and typically moves a centre by 0.1 eV, or by 0.3 for an early metal's d and 0.7 for a metal's p."}, "notes": ["Our DFT code projects the states on free atoms' orbitals, made orthogonal by Löwdin's method, and our own script averages over energy, so counts and shares are approximate.", "A shell's centre is the mean energy of the middle 80% of its filled states, over all its element's atoms, and its marks are the means around their 10% and 90% points. Its count includes its share of the bonds, so a formally empty shell has one too.", "Energies are from the Fermi level, and states are counted down to −17 eV. A shell may have gaps between its marks, so its centre is a mean and needn't be a level. Weight in a distant band can pull a mark far out, and the centre too.", "Densities of states are of both spins, and are converged to about 5%, except beside narrow peaks and in dips. Those at the Fermi level are averaged over about 0.1 eV, so beside a steep edge they take in its tail.", "The rest of the states lies in shells that aren't named, such as most elements' outer s, or in no orbital, as between the atoms. Most metals' empty p shells aren't projected on, so their neighbours' counts and shares take in part of that weight.", "The empty d shell of Ba is projected on for the shares, and not for the counts.", "The d shell of Ba is wide enough to take in part of the neighbours' states, so its weight at the Fermi level can be too high.", "These states are calculated without spin–orbit coupling, which would split Ba 5p.", "The remaining notes are on the crystal's structure and ground state.", "r²SCAN+rVV10 can give a metal moments that are too large, or that the real one lacks, and can choose the wrong order."], "caution": "The crystal's structure or ground state is in some doubt; see the notes after the results.", "values": {"filled_shells": {"Ba 5p": {"electrons_per_atom": 6.0, "centre_eV": -14.21, "lower_mark_eV": -14.9, "upper_mark_eV": -13.3}, "As 4s": {"electrons_per_atom": 1.8, "centre_eV": -9.7, "lower_mark_eV": -10.4, "upper_mark_eV": -9.7}, "As 4p": {"electrons_per_atom": 4.9, "centre_eV": -1.74, "lower_mark_eV": -2.2, "upper_mark_eV": -1.4}, "S 3p": {"electrons_per_atom": 5.5, "centre_eV": -3.5, "lower_mark_eV": -4.1, "upper_mark_eV": -3.1}}, "states_at_the_fermi_level_per_eV_per_atom": 0.22, "mean_states_per_eV_per_atom_in_ranges_from_the_fermi_level": {"−1.5 to 0 eV": 0.091, "−0.3 to 0 eV": 0.25, "0 to 0.3 eV": 0.18, "0 to 1.5 eV": 0.46}, "shares_at_the_fermi_level_percent": {"Ba 5d": 77, "S 3p": 3, "As 4p": 3, "the rest": 17}, "states_at_the_fermi_level_per_eV_per_atom_of_its_element": {"Ba 5d": 0.31, "As 4s": 0.008, "As 4p": 0.081, "S 3p": 0.018}}, "structure": {"cell": {"a": 4.548, "b": 14.842, "c": 26.621}, "sites": [["Ba", "4c", 0, 0.456, 0.25], ["Ba", "8f", 0, 0.089, 0.6086], ["Ba", "8f", 0, 0.1839, 0.1786], ["Ba", "8f", 0, 0.3635, 0.5356], ["As", "4c", 0, 0.7943, 0.25], ["S", "4a", 0, 0, 0], ["S", "8f", 0, 0.2737, 0.0731], ["S", "8f", 0, 0.4555, 0.6423]], "relaxed_in": "r²SCAN+rVV10", "starting_structure": "a calculated one from the Alexandria database"}, "ground_state": {"method": "r²SCAN+rVV10", "program": "our DFT code", "energy_above_hull_meV_per_atom": 31, "magnetic_order": "ferromagnetic", "kind_of_order_is_decided_in_this_method": false}, "notes_on_the_results": {"notes": ["Within 1.5 eV of the Fermi level the density of states, per eV and atom and averaged over about 0.1 eV, is highest (0.72) at +1.20 eV. Unaveraged, it is under 0.002, as in a gap or a very light band, from about −1.11 to −0.31 eV.", "The remaining notes are on the crystal's structure and ground state.", "The magnetic order is undecided, since a rougher run with opposed spins, which are slight within the atomic spheres, ended near or below parallel spins and wasn't followed up.", "The ground state's Fermi level lies about 0.3 eV above a gap of about 0.8 eV, with 2 electrons between them for every 26 atoms."]}, "run_times": {"this_property": ["Our DFT code, r²SCAN+rVV10 single point with density of states, 2 runs (26 atoms, 192 k-points, 675-point k-mesh for the density of states, spin-polarised): 5.5 to 6.5 min each on 16 vCPUs (AMD EPYC).", "Of these, the runs added for the analysis of the shells (methods run: r²SCAN+rVV10) used 1.7 vCPU-hours.", "Of these, the runs added for the analysis of the Fermi level (methods run: r²SCAN+rVV10) used 87 vCPU-minutes.", "A calculation may also rest on runs that weren't added for it."]}}